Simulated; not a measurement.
{"formula": "MnAu14Sb", "space_group": "Amm2", "property": "magnetic ground state among collinear orders", "method": {"name": "r²SCAN", "program": "dft", "known_error": "On metals of V to Ni other than oxides and halides in our tests, it told rightly whether a magnet has a net moment or is an antiferromagnet in 82 of 96, made strong magnets' net moments 14% too large on average, and gave moments to 13 of 22 that have no magnetic order. Its competing phases and elements may have used any of our builds. Put on one zero, their energies agreed within 0.13 meV per atom in nine of ten, but about one magnetic run in fifty ended in another state."}, "notes": ["The moments are spins alone, and a site's is that within a sphere whose radius is about 0.4 of its atom's shortest bond.", "The values with spin–orbit coupling rest on a further run, with no atom moved and the spins started along c. All the others leave it out.", "Plain r²SCAN's moments in the antiferromagnetic metals that we tested were about right where the measured ones are large, but 1 to 2 μB too high where those are about 2 μB or less. Plain r²SCAN also gives moments, small or large, to many metals that have no magnetic order."], "caution": "Some of these results are doubtful; see the notes after them.", "structure": {"cell": {"a": 9.594, "b": 5.863, "c": 10.159}, "sites": [["Mn", "2a", 0, 0, 0], ["Au", "2b", 0.5, 0, 0.1636], ["Au", "2b", 0.5, 0, 0.6658], ["Au", "4c", 0.2444, 0, 0.8339], ["Au", "4c", 0.2568, 0, 0.3301], ["Au", "4d", 0, 0.2481, 0.2511], ["Au", "4e", 0.5, 0.2477, 0.9149], ["Au", "8f", 0.25, 0.2454, 0.0816], ["Sb", "2a", 0, 0, 0.5012]], "relaxed_in": "r²SCAN", "starting_structure": "a calculated one from the Alexandria database"}, "values": {"magnetic_order": "antiferromagnetic", "kind_of_order_is_decided_in_this_method": true, "net_moment_μB_per_formula_unit": 0.0, "site_moments_μB": {"Mn": [4.3, -4.3], "Sb": [0.05, -0.05]}, "with_spin_orbit": {"sizes_of_spin_moments_μB": {"Mn": 4.3}}, "without_it_on_the_same_k_points": {"sizes_of_spin_moments_μB": {"Mn": 4.3}}, "list_of_orders": [{"order": "the ground state's order (spins opposed in none of the bridged Mn–Mn pairs at 5.86 Å, all of the other Mn–Mn pairs at 5.86 Å and none of the Mn–Mn pairs at 9.59 Å)", "energy_meV_per_magnetic_atom": -67}, {"order": "spins opposed in none of the bridged Mn–Mn pairs at 5.86 Å, all of the other Mn–Mn pairs at 5.86 Å and all of the Mn–Mn pairs at 9.59 Å", "energy_meV_per_magnetic_atom": -56}, {"order": "spins opposed in all of the bridged Mn–Mn pairs at 5.86 Å, half of the other Mn–Mn pairs at 5.86 Å and none of the Mn–Mn pairs at 9.59 Å", "energy_meV_per_magnetic_atom": -11.9}, {"order": "parallel spins", "energy_meV_per_magnetic_atom": 0}]}, "ground_state": {"method": "r²SCAN", "program": "dft", "energy_above_hull_meV_per_atom": 58}, "notes_on_the_results": {"notes": ["By their coarse meshes of k-points, the list's energies can be several meV off.", "Spins are opposed in 2/3 of the Mn–Mn pairs at 5.86 Å. The spins form alternating (001) layers, 5.1 Å apart.", "This is the lowest state found from six collinear starts. The list's distances and energies, per Mn, are from rougher runs with fewer k-points, on the structure relaxed from parallel spins. With the full k-points, and relaxed only where that promised a gain, this state lies 58 meV per Mn below parallel spins. Relaxing this order promised next to no gain, so its structure is the one to which the parallel start relaxed. The list leaves out further states, from −2.1 up."]}}